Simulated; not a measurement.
{"formula": "SrLa2Se4", "space_group": "Pnma", "property": "relaxed structure and formation energy", "method": {"name": "r²SCAN+rVV10", "program": "dft"}, "notes": ["A learned potential took the relaxation's first steps, and DFT finished it. No distortion of lower symmetry was looked for, except any that an order of spins or orbitals brings, so the crystal may be unstable against one.", "The hull is built from a list of measured and predicted phases of these elements, in the same method. Most of those were relaxed by a learned potential and then loosely by DFT, which in a few left the potential's cell as it was.", "A label such as La1 counts that element's sites, in the structure's order.", "The formation energy is relative to fcc Sr (ferromagnetic in r²SCAN+rVV10, unlike the real metal; the moments lower that metal by about 8 meV per Sr atom), double hcp La and trigonal Se.", "The gap in r²SCAN+rVV10 is typically 20 to 30% too narrow, by our tests."], "values": {"formation_energy_eV_per_atom": -2.327, "energy_above_hull_meV_per_atom": 55, "cohesive_energy_eV_per_atom": 5.36, "band_gap_eV": 1.85, "gap_is_direct": true, "least_direct_gap_eV": 1.85, "density_g_per_cm3": 5.45, "volume_Å3_per_atom": 29.68, "magnetic_order": "none", "dimensions_of_bonding": 3, "is_polar": false, "nearest_neighbours_Å": {"La–Se": 2.9, "Sr–Se": 3.18}, "neighbours": {"Sr": "8 Se at 3.18 to 3.56 Å", "La1": "7 Se at 2.98 to 3.36 Å", "La2": "6 Se at 2.90 to 3.10 Å [LaSe₆ octahedron, angles 86 to 99°]", "Se1": "4 La (1 at 3.08, 2 at 3.10 and 1 at 3.36 Å) and 2 Sr at 3.42 Å", "Se2": "3 La (1 at 2.91 and 2 at 3.03 Å) and 2 Sr at 3.18 Å", "Se3": "3 La (1 at 2.98 and 2 at 3.04 Å) and 2 Sr at 3.22 Å", "Se4": "3 La (2 at 2.90 and 1 at 3.06 Å) and 2 Sr at 3.26 and 3.56 Å"}, "lowest_mixture_of_other_formulas": [{"formula": "La2Se3", "space_group": "Pnma", "share_of_atoms": 0.714, "formation_energy_eV_per_atom": -2.356, "structure_is_by_analogy": true}, {"formula": "SrSe", "space_group": "Fm-3m", "share_of_atoms": 0.286, "formation_energy_eV_per_atom": -2.388, "structure_is_from": "the Materials Project"}], "energy_above_that_mixture_meV_per_atom": 38}, "structure": {"cell": {"a": 12.25, "b": 4.391, "c": 15.452}, "sites": [["Sr", "4c", 0.2348, 0.25, 0.1583], ["La", "4c", 0.393, 0.25, 0.3993], ["La", "4c", 0.4384, 0.25, 0.8915], ["Se", "4c", 0.1577, 0.25, 0.5111], ["Se", "4c", 0.2283, 0.25, 0.8039], ["Se", "4c", 0.4361, 0.25, 0.5893], ["Se", "4c", 0.4902, 0.25, 0.2168]], "relaxed_in": "r²SCAN+rVV10", "before_relaxation": {"source": "a guess, made by putting other elements into another crystal's structure, and relaxing or resizing it with learned potentials", "space_group": "Pnma", "cell": {"a": 12.348, "b": 4.399, "c": 15.491}, "sites": [["Sr", "4c", 0.2356, 0.25, 0.1594], ["La", "4c", 0.3962, 0.25, 0.3978], ["La", "4c", 0.4366, 0.25, 0.892], ["Se", "4c", 0.1562, 0.25, 0.513], ["Se", "4c", 0.2264, 0.25, 0.8052], ["Se", "4c", 0.4339, 0.25, 0.5884], ["Se", "4c", 0.4939, 0.25, 0.2172]]}}, "notes_on_the_results": {"notes": ["Through its 8 Se, Sr shares faces with 2 Sr and 2 La, edges with 7 La, and corners with 2 Sr and 6 La. Through its 7 Se, La1 shares faces with 2 Sr, edges with 2 Sr and 6 La, and corners with 4 Sr and 3 La. Through its 6 Se, La2 shares edges with 5 Sr and 6 La, and corners with 2 Sr and 3 La (La–Se–La 131 to 178°).", "The crystal lies 55 meV per atom above another structure of this formula, one from the Materials Project in space group I-42d. That structure has a formation energy of −2.382 eV per atom and 27.1 Å³ per atom, and is listed with 14 atoms in its primitive cell. On its own mesh of k-points, that structure's gap is 2.2 eV in r²SCAN+rVV10.", "The relaxed crystal is itself among the listed phases, one built by analogy with a form of SrTb₂Se₄.", "No moments survive from a start with parallel spins.", "The band gap is direct, at Γ."], "on_the_method": {"known_error": "On compounds with a large volume per atom in our tests, it missed measured formation enthalpies by 0.06 eV per atom and volumes by 1.7% on average. Its competing phases and elements may have used any of our builds. Put on one zero, their energies agreed within 0.13 meV per atom in nine of ten, but about one magnetic run in fifty ended in another state."}}, "run_times": {"relaxation_and_ground_state": ["The learned potential PET-MAD, first guess at the structure, which DFT may not use (28 atoms): 18 s on 4 vCPUs (AMD EPYC).", "r²SCAN+rVV10 single point, 2 runs (28 atoms): 25 s (60 k-points) and 27 s (12 k-points, spin-polarised) on 16 vCPUs (Intel Xeon).", "r²SCAN+rVV10 relaxation (28 atoms, 12 k-points, 7 steps): 30 s on 16 vCPUs (Intel Xeon).", "r²SCAN+rVV10 single point with band energies, 2 runs (28 atoms, 12 k-points): 13 s (bands at 4 k-points) and 18 s (bands at 36 k-points) on 16 vCPUs.", "Together these used 31 vCPU-minutes."]}}